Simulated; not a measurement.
{"material": "amorphous SiO₂/largely crystalline HfO₂ with an oxide layer of 75% Gd and 25% Ca", "family": "dipole layers between amorphous silica and largely crystalline hafnia", "design": {"dopant": "Gd", "codopant": "Ca", "share": 25}, "added_cations_1e14_per_cm2": {"Ca": 1.81, "Gd": 5.44}, "method": "Learned potentials made this structure. NEP89 quenched the two films, and PET-MAD relaxed them, and then, with every mass set to 25 u, melted the middle of the stack at 5000 K, held it at 3200 K for 4.5 ps, cooled it to 1400 K in 9 ps and then to 100 K, and relaxed it. r²SCAN in VASP at 420 eV (PAW, Γ point, dipole correction) then relaxed it for up to 12 steps, towards 0.12 eV/Å. Atoms tagged 0 stayed where the potentials put them, and those tagged 2 moved as one body. A threshold shift is the vacuum step of a blank, which is the same stack with a layer of HfO₂, less this stack's. The learned potential is poor for open 4f shells, so it melted Y in place of Gd, and only the DFT relaxation tells the two apart. There Gd is trivalent, with its 4f electrons held in the core, so their levels are left out of the gap. Our DFT code has no PAW file of Eu, Gd or Yb with 4f in the core, so VASP calculated these cells. The undoped ones are our DFT code's.", "check_against_measurements": "This method missed its check: for six elements, differences between mean shifts were 0.32 V off, where 0.25 was allowed and predicting no change gives 0.44. That supports a large change's direction, and not its size. The other quantities are unchecked. No measured shift was compared for Ca. Measured with Gd alone, in other stacks: about −0.35 V from a cap of unknown dose, though +0.11 V without the gate's silicon overlayer (Caraveo-Frescas et al., Applied Physics Letters, 2012).", "limits": "There is no silicon channel, gate metal or fixed charge, and the layer was put at the interface by hand. The potentials have no explicit long-range electrostatics. PET-MAD's energies favour large dipoles more than r²SCAN's do, so it probably exaggerates differences between layers. The slab's free faces can set its gap. The melt's height is fixed by an assumed volume for each oxide, which the added thickness mostly repeats.", "note": "This is one small glass. Its step scatters from glass to glass by 0.6 to 1.2 V, depending on the layer, so only the mean of many is a prediction. A state's shares are of its weight inside VASP's PAW spheres, and another division would give other shares.", "zero_of_the_shifts": "The blank only adds HfO₂ to HfO₂, which should shift nothing, yet its vacuum step lies 0.26 ± 0.05 V from that of the stack with no layer, for an unknown cause. So the zero of these shifts is unsure by about that much, and those from the blank were mostly more negative than the measured ones.", "threshold_shift_of_all_cells_V": {"mean": -0.67, "standard_error": 0.079, "cells": 127, "mean_from_the_stack_with_no_layer": -0.409}, "r2SCAN": {"vacuum_step_hafnia_less_silica_eV": -1.5, "slab_gap_eV": 3.956, "highest_filled_state_shares": {"Si": 0.0, "O": 0.86, "Hf": 0.02, "Ca": 0.03, "Gd": 0.08}, "lowest_empty_state_shares": {"Si": 0.0, "O": 0.2, "Hf": 0.62, "Ca": 0.07, "Gd": 0.1}, "threshold_shift_V": -0.412, "largest_force_left_eV_per_angstrom": 0.061, "dopants": {"Ca": {"effective_coordination_number": 4.69, "oxygen_bond_angstrom": 2.327, "share_of_its_oxygens_on_Si": 0.25, "share_of_its_oxygens_on_Hf": 0.5}, "Gd": {"effective_coordination_number": 5.33, "oxygen_bond_angstrom": 2.299, "share_of_its_oxygens_on_Si": 0.44, "share_of_its_oxygens_on_Hf": 0.44}}, "Si_O_Si_bridges": 44, "oxygens_on_one_Si": 8, "O_O_bonds": 0}, "structure_from_the_learned_potentials": {"cell_angstrom": [10.5, 10.5, 29.0], "elements": "Si Si O O O O Si Si O Si Si Si O O Si O O O O O Si Si Si O Si Si O O Si Si O Si O O O O O Si Si O O O O O O O O O O O Si O Si O O O Si O O O Si O O O O O O O O Si Si O O O O O O O O Hf Hf O Hf Hf O O Hf O O Hf Hf O O O Hf O O O O O O O Hf O O Hf Hf Hf Hf O O Hf Hf O O O Hf Hf O O O O O O Hf O O Hf Hf O O O O Hf O O Hf O O O Hf O Hf O O O O Ca Gd O Ca O O O Gd Gd O Gd Gd O O O Gd", "tags": "0101000101110111110101010110000011101111000110111011010110100001100110101222221122222221122112121212111111122221122122211121221212122111112211111111111111111111111", "positions_angstrom": [[0.085, 1.847, 6.296], [1.122, 8.245, 9.377], [5.733, 1.923, 8.959], [0.896, 3.164, 12.408], [9.48, 2.924, 5.665], [9.494, 8.159, 6.236], [8.336, 3.964, 6.292], [1.343, 0.018, 11.693], [6.788, 7.422, 6.007], [3.182, 2.077, 11.051], [6.856, 1.478, 10.053], [5.321, 10.353, 11.662], [6.843, 3.628, 5.718], [3.661, 6.458, 11.821], [4.716, 7.518, 11.305], [3.443, 2.926, 12.384], [6.225, 7.264, 11.939], [10.191, 10.464, 11.95], [8.656, 5.58, 6.188], [6.697, 9.468, 15.307], [0.212, 9.227, 6.588], [10.122, 3.733, 11.673], [4.4, 2.756, 8.564], [8.789, 3.444, 12.564], [8.275, 7.118, 6.668], [8.848, 7.286, 9.727], [1.522, 9.163, 10.677], [4.267, 8.167, 5.225], [3.259, 9.254, 5.975], [3.869, 7.798, 8.344], [1.657, 8.867, 5.864], [5.261, 3.991, 5.978], [6.55, 2.978, 14.164], [8.149, 6.115, 10.617], [10.407, 7.923, 12.575], [4.216, 2.88, 5.353], [4.472, 9.01, 11.903], [7.258, 10.137, 13.943], [7.35, 6.126, 12.04], [3.52, 3.149, 9.853], [1.594, 2.156, 5.747], [10.28, 0.24, 6.1], [2.362, 7.375, 8.771], [4.784, 7.762, 9.685], [2.007, 0.262, 13.155], [8.092, 7.309, 8.288], [8.317, 1.566, 9.364], [1.804, 1.269, 10.738], [6.752, 2.372, 11.414], [3.715, 9.208, 7.546], [7.161, 3.285, 12.702], [8.715, 8.663, 10.599], [5.203, 6.975, 5.904], [6.561, 4.774, 12.357], [8.313, 3.641, 7.873], [8.201, 9.076, 13.151], [9.383, 9.071, 12.012], [0.012, 2.103, 7.898], [10.457, 7.114, 9.597], [4.516, 6.73, 7.344], [3.172, 1.799, 6.024], [5.078, 5.465, 5.279], [3.427, 1.845, 7.635], [0.005, 5.376, 11.694], [9.91, 3.47, 10.08], [3.462, 0.288, 5.468], [4.916, 3.97, 7.591], [4.287, 0.917, 11.106], [6.54, 10.451, 10.576], [9.313, 2.744, 8.766], [10.179, 6.358, 12.945], [0.502, 9.185, 8.206], [8.084, 9.549, 20.051], [4.23, 4.3, 21.962], [1.753, 2.545, 23.72], [4.562, 6.05, 23.774], [9.812, 2.542, 23.774], [1.753, 6.047, 23.721], [5.355, 0.665, 17.995], [9.272, 5.864, 18.282], [3.119, 9.546, 22.247], [7.002, 9.548, 23.718], [5.707, 7.796, 23.348], [0.455, 4.292, 23.35], [4.229, 0.798, 21.963], [1.702, 7.797, 21.761], [0.454, 7.793, 23.348], [6.598, 6.475, 15.472], [5.541, 9.533, 20.019], [0.458, 0.793, 23.35], [8.37, 9.546, 22.247], [7.979, 4.295, 18.204], [5.247, 4.345, 17.974], [9.482, 0.794, 21.962], [4.117, 2.514, 18.156], [6.952, 7.793, 21.761], [2.693, 4.257, 17.986], [1.753, 9.545, 23.72], [0.07, 4.183, 18.026], [7.004, 6.048, 23.721], [8.795, 2.451, 16.41], [0.35, 9.371, 19.415], [6.585, 4.339, 19.64], [9.886, 6.268, 16.459], [5.522, 2.535, 19.705], [1.572, 7.788, 19.721], [1.468, 4.228, 19.609], [3.118, 6.049, 22.247], [5.704, 0.796, 23.349], [4.561, 9.546, 23.774], [7.0, 2.545, 23.719], [4.124, 9.584, 18.606], [9.248, 9.698, 18.196], [9.812, 6.044, 23.772], [1.702, 4.296, 21.764], [5.331, 7.982, 17.969], [8.369, 2.543, 22.248], [8.369, 6.044, 22.247], [4.559, 2.549, 23.775], [9.537, 9.492, 16.249], [0.013, 0.918, 17.956], [8.245, 7.782, 18.052], [9.48, 4.292, 21.963], [8.049, 2.498, 20.094], [3.119, 2.548, 22.247], [6.952, 0.795, 21.763], [0.343, 6.209, 19.511], [5.704, 4.297, 23.35], [9.28, 2.576, 18.396], [6.949, 4.297, 21.764], [5.572, 6.13, 19.752], [1.702, 0.798, 21.762], [9.48, 7.795, 21.96], [6.772, 7.805, 19.601], [2.804, 7.952, 18.191], [2.832, 5.993, 20.052], [6.658, 0.791, 19.684], [1.22, 2.552, 15.548], [4.23, 7.798, 21.96], [9.812, 9.543, 23.774], [1.431, 0.833, 19.568], [3.016, 4.304, 14.533], [4.054, 6.077, 18.253], [2.807, 9.607, 20.175], [0.718, 5.873, 14.06], [2.831, 0.742, 18.122], [5.947, 0.173, 13.137], [5.21, 4.632, 15.381], [1.391, 4.768, 15.976], [8.073, 6.091, 20.097], [5.034, 7.883, 15.625], [7.922, 0.777, 18.099], [8.533, 6.335, 13.234], [3.715, 6.187, 16.325], [2.367, 4.887, 12.578], [6.801, 1.618, 15.999], [2.821, 2.561, 20.005], [8.376, 7.57, 15.513], [10.136, 1.077, 15.472], [0.3, 2.526, 19.897], [4.563, 2.377, 16.132], [8.186, 0.864, 14.383], [2.95, 2.098, 14.375]]}, "structure_after_r2SCAN": {"cell_angstrom": [10.5, 10.5, 29.0], "elements": "Si Si O O O O Si Si O Si Si Si O O Si O O O O O Si Si Si O Si Si O O Si Si O Si O O O O O Si Si O O O O O O O O O O O Si O Si O O O Si O O O Si O O O O O O O O Si Si O O O O O O O O Hf Hf O Hf Hf O O Hf O O Hf Hf O O O Hf O O O O O O O Hf O O Hf Hf Hf Hf O O Hf Hf O O O Hf Hf O O O O O O Hf O O Hf Hf O O O O Hf O O Hf O O O Hf O Hf O O O O Ca Gd O Ca O O O Gd Gd O Gd Gd O O O Gd", "tags": "0101000101110111110101010110000011101111000110111011010110100001100110101222221122222221122112121212111111122221122122211121221212122111112211111111111111111111111", "positions_angstrom": [[0.085, 1.847, 6.296], [1.109, 8.237, 9.367], [5.733, 1.923, 8.959], [0.774, 3.12, 12.473], [9.48, 2.924, 5.665], [9.494, 8.159, 6.236], [8.336, 3.964, 6.292], [1.24, 0.018, 11.642], [6.788, 7.422, 6.007], [3.073, 2.052, 10.949], [6.855, 1.451, 10.022], [5.196, 10.361, 11.533], [6.843, 3.628, 5.718], [3.647, 6.455, 11.756], [4.698, 7.524, 11.266], [3.352, 2.884, 12.284], [6.199, 7.281, 11.892], [10.086, 10.481, 11.899], [8.656, 5.58, 6.188], [6.464, 9.617, 15.178], [0.212, 9.227, 6.588], [10.03, 3.708, 11.696], [4.4, 2.756, 8.564], [8.68, 3.467, 12.57], [8.275, 7.118, 6.668], [8.833, 7.286, 9.712], [1.47, 9.158, 10.671], [4.267, 8.167, 5.225], [3.259, 9.254, 5.975], [3.869, 7.798, 8.344], [1.657, 8.867, 5.864], [5.261, 3.991, 5.978], [6.361, 3.041, 14.083], [8.13, 6.109, 10.583], [10.251, 7.951, 12.526], [4.216, 2.88, 5.353], [4.401, 9.002, 11.859], [7.074, 10.225, 13.797], [7.285, 6.111, 11.97], [3.457, 3.166, 9.802], [1.594, 2.156, 5.747], [10.28, 0.24, 6.1], [2.362, 7.375, 8.771], [4.804, 7.782, 9.658], [1.922, 0.231, 13.092], [8.092, 7.309, 8.288], [8.319, 1.547, 9.347], [1.66, 1.288, 10.684], [6.714, 2.325, 11.386], [3.715, 9.208, 7.546], [7.049, 3.29, 12.648], [8.638, 8.682, 10.531], [5.203, 6.975, 5.904], [6.472, 4.764, 12.209], [8.313, 3.641, 7.873], [8.03, 9.122, 13.064], [9.249, 9.108, 11.957], [0.012, 2.103, 7.898], [10.444, 7.113, 9.61], [4.516, 6.73, 7.344], [3.172, 1.799, 6.024], [5.078, 5.465, 5.279], [3.427, 1.845, 7.635], [-0.083, 5.351, 11.678], [9.88, 3.452, 10.097], [3.462, 0.288, 5.468], [4.916, 3.97, 7.591], [4.139, 0.855, 10.901], [6.471, 10.425, 10.51], [9.313, 2.744, 8.766], [10.085, 6.381, 12.89], [0.502, 9.185, 8.206], [7.787, 9.635, 19.856], [3.902, 4.387, 21.748], [1.426, 2.631, 23.506], [4.235, 6.136, 23.56], [9.485, 2.629, 23.56], [1.426, 6.134, 23.506], [5.079, 0.725, 17.847], [8.997, 5.938, 18.085], [2.792, 9.633, 22.033], [6.675, 9.635, 23.504], [5.38, 7.882, 23.134], [0.128, 4.378, 23.135], [3.902, 0.884, 21.749], [1.374, 7.884, 21.547], [0.127, 7.88, 23.134], [6.323, 6.595, 15.272], [5.254, 9.603, 19.841], [0.131, 0.879, 23.136], [8.043, 9.632, 22.032], [7.706, 4.369, 18.004], [4.979, 4.438, 17.808], [9.155, 0.881, 21.748], [3.848, 2.598, 18.006], [6.625, 7.88, 21.547], [2.453, 4.343, 17.86], [1.426, 9.632, 23.506], [-0.208, 4.267, 17.877], [6.676, 6.135, 23.507], [8.572, 2.511, 16.255], [0.071, 9.442, 19.214], [6.315, 4.426, 19.431], [9.612, 6.322, 16.279], [5.251, 2.618, 19.509], [1.285, 7.875, 19.519], [1.178, 4.311, 19.428], [2.791, 6.136, 22.033], [5.377, 0.882, 23.135], [4.234, 9.632, 23.56], [6.672, 2.632, 23.504], [3.851, 9.659, 18.436], [8.97, 9.782, 18.025], [9.485, 6.13, 23.558], [1.375, 4.383, 21.55], [5.063, 8.069, 17.792], [8.041, 2.63, 22.034], [8.042, 6.13, 22.032], [4.232, 2.636, 23.561], [9.296, 9.583, 16.103], [-0.265, 0.994, 17.809], [7.98, 7.864, 17.876], [9.152, 4.378, 21.749], [7.757, 2.585, 19.9], [2.792, 2.635, 22.032], [6.624, 0.882, 21.548], [0.067, 6.31, 19.29], [5.377, 4.384, 23.136], [9.015, 2.663, 18.222], [6.622, 4.384, 21.55], [5.297, 6.22, 19.561], [1.375, 0.885, 21.548], [9.153, 7.881, 21.746], [6.488, 7.887, 19.394], [2.539, 8.032, 18.012], [2.54, 6.092, 19.869], [6.373, 0.864, 19.491], [1.063, 2.632, 15.493], [3.903, 7.884, 21.746], [9.485, 9.63, 23.559], [1.15, 0.913, 19.369], [2.9, 4.337, 14.407], [3.784, 6.167, 18.099], [2.51, 9.688, 19.976], [0.672, 5.973, 13.973], [2.564, 0.825, 17.95], [5.767, 0.267, 13.004], [5.038, 4.698, 15.275], [1.24, 4.85, 15.849], [7.779, 6.162, 19.891], [4.735, 7.982, 15.42], [7.653, 0.858, 17.928], [8.438, 6.32, 13.187], [3.453, 6.263, 16.181], [2.299, 4.894, 12.441], [6.557, 1.606, 15.878], [2.527, 2.638, 19.824], [8.146, 7.656, 15.314], [9.957, 1.162, 15.312], [0.027, 2.607, 19.715], [4.341, 2.428, 16.025], [8.01, 0.953, 14.186], [2.787, 2.113, 14.291]]}, "run_times": ["melt and quench of 2 cells with the learned potential PET-MAD, 64 runs (163 atoms): 2,271 to 5,568 s each on 4 vCPUs (AMD EPYC, Intel Xeon).", "r²SCAN relaxation in VASP, 127 runs (163 atoms): 936 to 10,244 s each on 16 vCPUs (AMD EPYC, Intel Xeon).", "HSE06 single point in VASP, 4 runs (163 atoms): 1,462 to 2,427 s each on 16 vCPUs (AMD EPYC, Intel Xeon)."]}